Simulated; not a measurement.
{"film": "densified amorphous SiO₂", "guest": "Ga", "charge": "+1", "method": "Plane-wave PAW DFT in our DFT code, at Γ, in fixed periodic cells with one added atom of the guest. Many starts were proposed by a learned potential, and r²SCAN found every structure here, with a cutoff of 330 eV, coarse grids and a held total spin. Energies are single points at those structures, with a free spin and the program's search for lower electronic states, in r²SCAN, r²SCAN+rVV10 and PBEsol at 570 eV, and in HSE06 and DD-PBE0 at 510 eV. (The cutoffs are smooth, and the program's warnings quote their upper ends, 10% higher.) Another method may prefer another site, spin or path than r²SCAN's. DD-PBE0 is PBE0 with 1/ε∞ of exact exchange, here 0.43. A full shell with a wide gap was tested for a magnetic state only in r²SCAN. There is no spin–orbit coupling, and no thermal or zero-point term. A cell's highest filled and lowest empty Kohn–Sham levels are given where they lie at the guest, shifted for its images, which can put them outside the gap.", "cells": "The film is modelled by 5 periodic cells, with no surface, which were chosen from 12 for a low energy and a wide gap. Each was built from chosen groups, with no dangling bond, by Wooten, Winer and Weaire's bond switching on our own rough springs, at a chosen 2.7 g/cm³, so its chemistry is assumed, and a deposited film has more defects. The learned potential PET-MAD-S 1.6 then relaxed each, with or without a brief anneal, and kept whichever of 40 or more local disturbances lowered it, and r²SCAN+rVV10 relaxed it to zero stress. This record uses 2 of them.", "check_against_measurements": "This film and charge haven't been checked. In the method's main check, which it missed, singly charged ions' barriers in SiO₂ and As₂Se₃ were about a quarter too low. Six looser comparisons were from 56% too low to 31% too high, and four disputed or doubtful measurements were missed by factors of 2 to 9.", "known_errors": "Cells' barriers scatter by a median 21% of their mean. A missed chain leaves a barrier too high, and a missed site too low. Searched twice as hard from another seed, 11 barriers under 2.8 eV moved by a mean of 7% (37% at worst). Higher ones are usually too high: 11 moved by a mean of 12% (39% at worst), mostly downwards. The RPA, at r²SCAN's structures, differed from 113 full shells' barriers by a mean of 4%, and VASP's r²SCAN from 14 barriers by 1%. In cells four times as large, 9 barriers at charge +1 moved by a mean of 1.4%, and 3 other saddles weren't found again. Real films have rarer and deeper traps, and other defects, than a few small cells do.", "film_alone": {"atoms_in_a_cell": {"Si": 40, "O": 80}, "density_g_per_cm3": 2.57, "r²SCAN_permittivity_at_Γ_as_a_median_of_three_cells": {"static": 4.32, "optical": 2.33}, "gap_at_Γ_eV": {"r²SCAN": 6.37, "r²SCAN+rVV10": 6.26, "PBEsol": 5.62, "HSE06": 7.54, "DD-PBE0": 10.23}}, "definitions": "A cell's barrier is the highest top on the lowest chain of hops found that takes the guest from its lowest site to a site at least 10 Å away, and counts from the lowest site. The search, in r²SCAN, pulled the guest from the low sites in many directions, ran elastic bands between some of them, converged the saddles that mattered, and relaxed to both sides of each. The other methods were run only at the first site and r²SCAN's one or two highest tops, so they can miss their own highest. It's that atom's own barrier, with no field and no other defect. The charge is the whole cell's, and the barrier has no correction for its images. The film's strain energy is that of its atoms as they stand, with the guest taken away, over the untouched film. Its lasting change compares the last site with the first, each emptied and relaxed. Two of the film's atoms count as bonded up to 0.33 Å over their covalent radii's sum, unless both are Si, Ge, B or P and they share two or more N, O or C neighbours. A bond is listed as broken or made only if their distance also changes by over 0.5 Å, and a metal's contacts with metals, Si or Ge aren't listed.", "this_charge's_mean_energy_over_the_stablest_at_mid-gap_eV": {"r²SCAN": 0.0, "HSE06": 0.0}, "mean_barrier_eV": {"r²SCAN": 1.63, "r²SCAN+rVV10": 1.61, "PBEsol": 1.39, "HSE06": 1.69, "DD-PBE0": 1.71}, "methods_spread_percent_of_r²SCAN's": 20, "methods_agree_on_the_cells'_order": true, "rates": {"about": "log₁₀ of the rate a second of such a move, from each method's mean barrier, with an assumed prefactor of 10¹³ a second, no field, and the film and the charge unchanged. An error of 0.2 eV is 1.5 powers of ten at 400 °C.", "100 °C": {"r²SCAN": -9.0, "r²SCAN+rVV10": -8.7, "PBEsol": -5.8, "HSE06": -9.8, "DD-PBE0": -10.1, "r²SCAN's_slowest_and_fastest_cells": [-13.3, -4.6]}, "400 °C": {"r²SCAN": 0.8, "r²SCAN+rVV10": 0.9, "PBEsol": 2.6, "HSE06": 0.3, "DD-PBE0": 0.2, "r²SCAN's_slowest_and_fastest_cells": [-1.6, 3.2]}}, "by_cell": {"cell 1": {"search": "175 pulls and 7 bands met 35 sites and 15 converged saddles, in 4,376 force calls, of which the last 3,772 gained little or nothing.", "barrier_eV": {"r²SCAN": 1.95, "r²SCAN+rVV10": 1.93, "PBEsol": 1.69, "HSE06": 2.02, "DD-PBE0": 2.07}, "r²SCAN": {"lowest_site": {"film's_bonds_changed": "none", "neighbours_Å": "O 2.48", "guest's_Bader_charge_e": 0.86, "cell's_moment_μB": 0, "highest_filled_level": {"over_the_film's_valence_edge_eV": -0.3, "share_on_the_guest": 0.49}, "lowest_empty_level": {"over_the_film's_valence_edge_eV": 5.05, "share_on_the_guest": 0.61}, "film's_strain_energy_eV": 0.34, "atoms_within_3.6_Å_of_the_guest_xyz": "O 0.60 -1.57 1.82; O 2.05 -1.41 -0.24; O -2.47 -0.51 0.60; O 1.65 1.53 -1.68; O 1.32 2.65 0.59; O -1.88 -1.69 -1.73; Si 1.82 -2.38 1.06; O -1.98 1.43 2.23; Si -3.05 -1.04 -0.84; Si 2.47 2.28 -0.48; Si 0.55 2.47 -2.49; O 1.53 -1.54 -2.81; O -0.72 1.67 -3.10"}, "highest_top": {"distance_from_the_lowest_site_Å": 6.0, "film's_bonds_changed_since_then": "none", "neighbours_Å": "O 2.12, O 2.37, O 2.38", "guest's_Bader_charge_e": 0.84, "cell's_moment_μB": 0, "highest_filled_level": {"over_the_film's_valence_edge_eV": 1.14, "share_on_the_guest": 0.51}, "lowest_empty_level": {"over_the_film's_valence_edge_eV": 4.78, "share_on_the_guest": 0.58}, "film's_strain_energy_eV": 1.06, "atoms_within_3.6_Å_of_the_guest_xyz": "O 1.96 -0.31 -0.73; O -2.15 -0.75 -0.68; O 0.04 2.05 1.21; O -0.07 -2.43 -0.85; O -1.91 0.38 1.79; Si 2.42 1.17 -1.30; Si -1.62 -2.19 -1.24; Si -0.94 1.53 2.41; Si -2.94 -0.27 0.70; O 2.30 2.23 -0.09; Si 2.82 -1.52 -0.02; O 1.43 1.58 -2.49; O 1.88 -2.62 0.70; Si 0.43 -3.27 0.46; Si 1.27 3.07 0.82; O -0.57 -2.94 1.67"}, "hops": [{"top_eV": 0.86, "neighbours_at_the_top_Å": "O 2.31", "next_site_eV": 0.18, "neighbours_there_Å": "none (the nearest is O at 2.55)", "guest_moves_Å": 6.4, "film's_largest_move_Å": 0.1, "lesser_sites_passed": 1}, {"top_eV": 1.95, "neighbours_at_the_top_Å": "O 2.12, O 2.37, O 2.38", "next_site_eV": 0.49, "neighbours_there_Å": "O 2.38", "guest_moves_Å": 6.1, "film's_largest_move_Å": 0.2}, {"top_eV": 0.66, "neighbours_at_the_top_Å": "O 2.32, O 2.44", "next_site_eV": 0.17, "neighbours_there_Å": "O 2.44", "guest_moves_Å": 2.5, "film's_largest_move_Å": 0.2}, {"top_eV": 1.02, "neighbours_at_the_top_Å": "O 2.32, O 2.32", "next_site_eV": 0.42, "neighbours_there_Å": "O 2.23", "guest_moves_Å": 4.0, "film's_largest_move_Å": 0.2}], "film's_bonds_changed_at_the_end": "none", "lasting_change_in_the_film_eV": 0.0}}, "cell 2": {"search": "194 pulls and 7 bands met 33 sites and 9 converged saddles, in 4,219 force calls, of which the last 3,701 gained little or nothing.", "barrier_eV": {"r²SCAN": 1.3, "r²SCAN+rVV10": 1.29, "PBEsol": 1.08, "HSE06": 1.35, "DD-PBE0": 1.36}, "r²SCAN": {"lowest_site": {"film's_bonds_changed": "none", "neighbours_Å": "O 2.42", "guest's_Bader_charge_e": 0.88, "cell's_moment_μB": 0, "lowest_empty_level": {"over_the_film's_valence_edge_eV": 4.65, "share_on_the_guest": 0.62}, "film's_strain_energy_eV": 0.37, "atoms_within_3.6_Å_of_the_guest_xyz": "O 0.61 2.34 -0.03; O -1.36 1.59 1.44; O 2.55 0.00 1.67; O 0.54 -1.43 2.75; Si -0.58 2.96 0.95; O -3.15 -0.92 -0.30; O 3.05 1.54 -0.32; O -1.06 1.14 -3.15"}, "highest_top": {"distance_from_the_lowest_site_Å": 6.5, "film's_bonds_changed_since_then": "none", "neighbours_Å": "O 2.27, O 2.38", "guest's_Bader_charge_e": 0.85, "cell's_moment_μB": 0, "highest_filled_level": {"over_the_film's_valence_edge_eV": -0.04, "share_on_the_guest": 0.49}, "lowest_empty_level": {"over_the_film's_valence_edge_eV": 4.75, "share_on_the_guest": 0.66}, "film's_strain_energy_eV": 0.67, "atoms_within_3.6_Å_of_the_guest_xyz": "O -0.28 -1.89 -1.23; O -0.53 2.31 0.25; O 1.26 1.29 2.05; Si 0.90 -2.66 -0.37; Si -0.02 2.26 1.83; O 2.29 -1.80 -0.41; O 0.33 -2.73 1.14; Si -1.31 2.44 -1.20; O -2.43 1.24 -1.34; O -0.11 2.09 -2.23; O -1.29 1.59 2.55; O 3.28 0.30 0.79; Si -1.74 -2.28 -1.88"}, "hops": [{"top_eV": 0.81, "neighbours_at_the_top_Å": "O 2.14, O 2.37, Si 2.87", "next_site_eV": 0.0, "neighbours_there_Å": "O 2.42", "guest_moves_Å": 0.6, "film's_largest_move_Å": 0.1, "lesser_sites_passed": 1}, {"top_eV": 1.03, "neighbours_at_the_top_Å": "O 2.23, O 2.43", "next_site_eV": 0.43, "neighbours_there_Å": "O 2.48", "guest_moves_Å": 3.8, "film's_largest_move_Å": 0.4}, {"top_eV": 0.72, "neighbours_at_the_top_Å": "O 2.15", "next_site_eV": 0.07, "neighbours_there_Å": "none (the nearest is O at 2.59)", "guest_moves_Å": 3.2, "film's_largest_move_Å": 0.2}, {"top_eV": 1.3, "neighbours_at_the_top_Å": "O 2.27, O 2.38", "next_site_eV": 0.12, "neighbours_there_Å": "O 2.29", "guest_moves_Å": 4.6, "film's_largest_move_Å": 0.2}, {"top_eV": 1.23, "neighbours_at_the_top_Å": "O 2.12", "next_site_eV": 0.66, "neighbours_there_Å": "O 2.31, O 2.45, Si 2.92", "guest_moves_Å": 4.0, "film's_largest_move_Å": 0.5}], "film's_bonds_changed_at_the_end": "none", "lasting_change_in_the_film_eV": 0.0}}}, "run_times": ["further relaxations at one charge, in r²SCAN at the searches' cutoff, in our DFT code, 2 runs (121 atoms): 1,446 to 2,057 s each on 8 vCPUs (Intel Xeon).", "a stretch of the search for hops, in r²SCAN at the searches' cutoff, in our DFT code, 2 runs (121 atoms): 7,078 to 7,084 s each on 16 vCPUs (Intel Xeon).", "bands that could complete a lower chain, in r²SCAN at the searches' cutoff, in our DFT code (121 atoms): 18 s on one H100.", "single points in r²SCAN, with the search for lower states, in our DFT code, 6 runs (120 to 121 atoms): 95 to 830 s each on 8 vCPUs (AMD EPYC, Intel Xeon).", "single points in r²SCAN, then r²SCAN+rVV10, then PBEsol, with the search for lower states, in our DFT code, 5 runs (121 atoms): 95 to 217 s each on 8 vCPUs (AMD EPYC, Intel Xeon).", "single points in HSE06, then DD-PBE0, with the search for lower states, in our DFT code, 5 runs (121 atoms): 14 to 31 s each on one H100.", "relaxations of the film with the guest taken out, in r²SCAN at the searches' cutoff, in our DFT code, 2 runs (120 atoms): 83 to 251 s each on 4 vCPUs (AMD EPYC 9755, Intel Xeon)."]}